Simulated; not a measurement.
{"formula": "PbSe3", "space_group": "Pnma", "property": "electric field gradients and quadrupole couplings", "method": {"name": "r²SCAN+rVV10", "program": "dft", "known_error": "These runs use's own PAW data, which differ from the ground state's."}, "notes": ["The gradients are for atoms at rest. Vzz is the tensor's principal value of largest size. A site's number counts its element's sites in the structure's order.", "Spin–orbit coupling is left out, which can move the gradients at and beside Pb. In our tests it moved some heavy elements' by next to nothing, and Bi's in Bi₂Se₃ by over half.", "We haven't compared a gradient at Pb with measurement, so the known error doesn't cover it."], "caution": "Some of these results are doubtful; see the notes after them.", "values": {"sites": {"Pb": {"Vzz_1e21_V_per_m2": 5.4, "asymmetry": 0.98}, "Se1": {"Vzz_1e21_V_per_m2": -63.6, "asymmetry": 0.29}, "Se2": {"Vzz_1e21_V_per_m2": 45.3, "asymmetry": 0.2}}}, "structure": {"cell": {"a": 8.444, "b": 7.601, "c": 7.096}, "sites": [["Pb", "4c", 0.1224, 0.25, 0.0967], ["Se", "4c", 0.0488, 0.25, 0.5653], ["Se", "8d", 0.1367, 0.4931, 0.751]], "relaxed_in": "r²SCAN+rVV10", "starting_structure": "a calculated one from the Alexandria database"}, "ground_state": {"method": "r²SCAN+rVV10", "program": "dft", "energy_above_hull_meV_per_atom": 99, "magnetic_order": "none"}, "notes_on_the_results": {"notes": ["By Löwdin's projections in the DFT code, Pb's p orbital along the axis of Vzz holds 0.53 electrons, and the two across it 0.55 each on average. These counts move charge from anions to cations, so they compare only between sites with like neighbours, and to about 0.03 electron. In our tests an imbalance of under 0.2 electron followed the gradient poorly.", "At Se1 and Se2, a coarser mesh of k-points may change the gradient by up to a quarter, or by 0.04 × 10²¹ V/m² where it is small.", "Where the asymmetry is near 1, Vzz's sign and axis say little.", "The remaining notes are on the crystal's structure and ground state.", "The ground state's bands, in r²SCAN+rVV10, touch or overlap only slightly, and that functional can close a real gap."]}, "run_times": {"this_property": ["r²SCAN+rVV10 single point with electric field gradients (16 atoms, 420 k-points): 3.5 min on 4 vCPUs (Intel Xeon).", "r²SCAN+rVV10 single point with electric field gradients on a coarser k-mesh as a check (16 atoms, 200 k-points): 96 s on 4 vCPUs (Intel Xeon).", "r²SCAN+rVV10 single point (16 atoms, 96 k-points): 18 s on 16 vCPUs (AMD EPYC).", "Together these used 25 vCPU-minutes."]}}